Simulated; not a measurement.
{"formula": "Mn8Si", "space_group": "Fmm2", "property": "electric field gradients and quadrupole couplings", "method": {"name": "r²SCAN", "program": "dft", "known_error": "In our tests on 74 crystals, none a known magnet or with a U, 83 quadrupole couplings lay typically 10% from the measured ones, but small ones can be far off, and in four salts with nearly degenerate d orbitals Fe's Mössbauer splittings were mostly 1.6 to 3 times too large."}, "notes": ["The gradients are for atoms at rest. Vzz is the tensor's principal value of largest size. A coupling is the size of eQVzz/h, for the isotope's tabulated quadrupole moment Q (Stone, IAEA, INDC(NDS)-0833, 2021). A site's number counts its element's sites in the structure's order.", "The gradients are those of the magnetic state, whose order, uneven filling of the orbitals or slight distortion can give a site a gradient or an asymmetry that the structure's symmetry forbids. Where it makes a site's atoms differ, the largest is given. An NQR line leaves out the hyperfine field of that order, which would split it.", "The remaining notes are on the crystal's structure and ground state.", "A non-collinear magnetic order, of which none was calculated, may be lower.", "r²SCAN can give a metal moments that are too large, or that the real one lacks, and can choose the wrong order.", "r²SCAN's large moments on Mn made several metals' volumes over 5% too large in our tests."], "caution": "Some of these results are doubtful; see the notes after them.", "values": {"sites": {"Mn1": {"Vzz_1e21_V_per_m2": 1.94, "asymmetry": 0.0, "Vzz_axis": "along a", "isotope": "55Mn", "quadrupole_coupling_size_MHz": 15.5, "highest_NQR_line_MHz": 4.64}, "Mn2": {"Vzz_1e21_V_per_m2": -3.66, "asymmetry": 0.0, "Vzz_axis": "along b", "isotope": "55Mn", "quadrupole_coupling_size_MHz": 29.2, "highest_NQR_line_MHz": 8.77}, "Mn3": {"Vzz_1e21_V_per_m2": -2.21, "asymmetry": 0.23, "Vzz_axis": "along c", "isotope": "55Mn", "quadrupole_coupling_size_MHz": 17.6, "highest_NQR_line_MHz": 5.24}, "Mn4": {"Vzz_1e21_V_per_m2": 1.44, "asymmetry": 0.99, "isotope": "55Mn", "quadrupole_coupling_size_MHz": 11.5, "highest_NQR_line_MHz": 3.04}, "Mn5": {"Vzz_1e21_V_per_m2": -1.35, "asymmetry": 0.71, "Vzz_axis": "along a", "isotope": "55Mn", "quadrupole_coupling_size_MHz": 10.8, "highest_NQR_line_MHz": 2.98}, "Si": {"Vzz_1e21_V_per_m2": -0.61, "asymmetry": 0.88}}}, "structure": {"cell": {"a": 3.857, "b": 11.646, "c": 10.815}, "sites": [["Mn", "4a", 0, 0, 0], ["Mn", "4a", 0, 0, 0.3303], ["Mn", "8c", 0, 0.163, 0.1619], ["Mn", "8c", 0, 0.1661, 0.5], ["Mn", "8c", 0, 0.1666, 0.8291], ["Si", "4a", 0, 0, 0.6749]], "relaxed_in": "r²SCAN", "starting_structure": "a calculated one from the Alexandria database"}, "ground_state": {"method": "r²SCAN", "program": "dft", "energy_above_hull_meV_per_atom": 52, "magnetic_order": "ferrimagnetic"}, "notes_on_the_results": {"notes": ["By Löwdin's projections, Mn1's d orbitals hold 5.65 electrons, and dxy + dx²−y² − (dxz + dyz)/2 − dz² is +0.02, with z along the axis of Vzz; Mn2's d orbitals hold 5.81 electrons, and dxy + dx²−y² − (dxz + dyz)/2 − dz² is −0.14, with z along the axis of Vzz; Mn3's d orbitals hold 5.74 electrons, and dxy + dx²−y² − (dxz + dyz)/2 − dz² is −0.04, with z along the axis of Vzz. These counts move charge from anions to cations, so they compare only between sites with like neighbours, and to about 0.03 electron. A positive imbalance makes Vzz more positive, but uneven p orbitals, which aren't counted, often outweigh it.", "At Si, a coarser mesh of k-points may change the gradient by up to a quarter, or by 0.04 × 10²¹ V/m² where it is small.", "Where the asymmetry is near 1, Vzz's sign and axis say little.", "The remaining notes are on the crystal's structure and ground state.", "The crystal's relaxation began in space group I4/mmm with 9 atoms in the primitive cell, and didn't keep that symmetry."]}, "run_times": {"this_property": ["r²SCAN single point with electric field gradients, 2 runs (9 atoms, spin-polarised): 77 s (1,536 k-points) and 3.1 min (3,600 k-points) on 16 vCPUs (AMD EPYC).", "r²SCAN single point (9 atoms, 648 k-points, spin-polarised): 60 s on 16 vCPUs (AMD EPYC).", "Together these used 86 vCPU-minutes."]}}